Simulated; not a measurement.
{"formula": "Ba3Fe3NbSi2O14", "space_group": "P321", "property": "vacancy", "of": {"defect": "Fe vacancy", "charge": 0}, "method": {"name": "r²SCAN+U (U = 2.5 eV on Fe) supercell, relaxed in a fixed cell", "program": "dft", "known_error": ""}, "notes": ["Only the neutral defect was calculated, though in a crystal with a gap a charged one may cost less.", "The remaining notes are on the crystal's structure and ground state.", "In our tests on oxides, the gap in r²SCAN with a U missed measured ones by 0.5 eV on average, and was about as often too wide as too narrow.", "r²SCAN+U can choose the wrong magnetic order, or give one to a crystal that really has none."], "caution": "The crystal's structure or ground state is in some doubt; see the notes after the results.", "values": {"formation_energy_with_its_atom_put_in_its_element_eV": null, "element_as": null, "change_of_net_moment_muB": null}, "structure": {"cell": {"a": 8.577, "c": 5.249}, "sites": [["Ba", "3e", 0.4317, 0, 0], ["Fe", "3f", 0.7478, 0, 0.5], ["Nb", "1a", 0, 0, 0], ["Si", "2d", "1/3", "2/3", 0.5234], ["O", "2d", "1/3", "2/3", 0.2191], ["O", "6g", 0.1006, 0.2158, 0.224], ["O", "6g", 0.1769, 0.7016, 0.6476]], "relaxed_in": "r²SCAN+U (U = 2.5 eV on Fe)", "starting_structure": "a calculated one from the Materials Project"}, "ground_state": {"method": "r²SCAN+U", "program": "dft", "energy_above_hull_meV_per_atom": 3, "magnetic_order": "ferrimagnetic", "kind_of_order_is_decided_in_this_method": false}, "notes_on_the_results": {"notes": ["Its energy isn't settled. Of the 32 atoms over 5.2 Å away, it moves 1 by more than the 0.5 Å that is allowed. The largest such move is O's 0.51 Å, so the supercell may be too small for it, or the crystal unstable. In a supercell of 69 atoms that repeats every 10.1 Å, the calculation gave 7.24 eV for the vacancy on Fe, against Fe's fitted energy. The cell's net moment changed by −4.00 μB. A lone vacancy's energy in this crystal may be very different, so nothing here counts as a value. A learned potential (PET-OMat) gave DFT its first guess. Four further starting structures for DFT, on one of the sites, had a new bond between two of the vacancy's anions, or one anion moved into the empty site. Those gave no clearly lower form.", "The remaining notes are on the crystal's structure and ground state.", "The magnetic order is undecided, since most of the net moment is that of Fe spins, alone or in chains or layers, on which the other spins' couplings largely cancel, and no order was obtained that differs only in that these alternate.", "A non-collinear magnetic order, of which none was calculated, is likely to be lower."]}, "run_times": {"this_property": ["The learned potential PET-OMat, relaxations of a supercell with a vacancy (68 atoms, 2 defect positions): 2.3 min on 16 vCPUs (AMD EPYC).", "r²SCAN+U relaxation in a fixed cell, 26 runs (2×2×2 k-mesh, spin-polarised): from 51 s (68 atoms, 10 steps) to 6.2 min (68 atoms, 16 steps) on 16 vCPUs, summing to 84 min.", "r²SCAN+U single point, 2 runs (23 atoms, spin-polarised): 43 s (24 k-points) and 4.0 min (81 k-points) on 4 vCPUs (Intel Xeon).", "r²SCAN+U single point, 3 runs (68 atoms, 3×3×3 k-mesh, spin-polarised): 2.4 to 2.8 min each on 16 vCPUs (Intel Xeon), summing to 7.9 min.", "Together these used 25 vCPU-hours.", "Its runs, timed or not, include those on the perfect crystal, but not any shared ones behind its element's energy."]}}